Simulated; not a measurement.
{"formula": "Cs2ZnGe3S8", "space_group": "P2_1/c", "property": "relaxed structure and ground state", "method": {"name": "PBEsol", "program": "dft", "in_general": "The crystal is relaxed with density functional theory in a plane-wave PAW code, using PBEsol, a GGA functional, with spin. DFT starts from a learned potential's guess (PET-MAD or PET-OMat) where that lies near the starting structure, and from the starting structure too where the guess goes far. A few collinear magnetic orders are tried wherever a moment survives, and the relaxation keeps the starting symmetry unless such an order lowers it. All this is at 0 K, for perfectly ordered crystals, without zero-point energy, spin–orbit coupling, a Hubbard U or long-range dispersion forces."}, "structure": {"cell": {"a": 7.229, "b": 16.843, "c": 14.997, "beta": 121.65}, "sites": [["Cs", "4e", 0.1482, 0.0583, 0.3878], ["Cs", "4e", 0.228, 0.6492, 0.4514], ["Zn", "4e", 0.214, 0.1473, 0.7409], ["Ge", "4e", 0.2965, 0.6498, 0.7713], ["Ge", "4e", 0.4667, 0.0206, 0.2017], ["Ge", "4e", 0.4772, 0.6842, 0.2038], ["S", "4e", 0.1619, 0.6486, 0.8724], ["S", "4e", 0.1613, 0.5451, 0.6576], ["S", "4e", 0.1656, 0.7452, 0.1589], ["S", "4e", 0.3223, 0.0325, 0.8443], ["S", "4e", 0.3238, 0.2402, 0.3469], ["S", "4e", 0.3532, 0.1418, 0.1282], ["S", "4e", 0.3687, 0.5619, 0.1297], ["S", "4e", 0.349, 0.1505, 0.6309]], "relaxed_in": "PBEsol", "starting_structure": "a calculated one from the Open Quantum Materials Database", "before_relaxation": {"space_group": "P2_1/c", "cell": {"a": 7.311, "b": 17.079, "c": 14.728, "beta": 116.02}, "sites": [["Cs", "4e", 0.1329, 0.0613, 0.3893], ["Cs", "4e", 0.2206, 0.6509, 0.4546], ["Zn", "4e", 0.2406, 0.1464, 0.743], ["Ge", "4e", 0.2767, 0.6491, 0.7772], ["Ge", "4e", 0.4628, 0.0204, 0.2021], ["Ge", "4e", 0.4766, 0.6847, 0.2061], ["S", "4e", 0.1095, 0.6475, 0.8701], ["S", "4e", 0.1696, 0.5441, 0.6673], ["S", "4e", 0.1764, 0.7418, 0.175], ["S", "4e", 0.3317, 0.0344, 0.8494], ["S", "4e", 0.3411, 0.2457, 0.3546], ["S", "4e", 0.3617, 0.1408, 0.1315], ["S", "4e", 0.3883, 0.5632, 0.1346], ["S", "4e", 0.3928, 0.149, 0.6312]]}}, "values": {"volume_Å3_per_atom": 27.76, "density_g_per_cm3": 3.44, "formation_energy_eV_per_atom": -0.743, "band_gap_eV": 2.05, "least_direct_gap_eV": 2.05, "magnetic_order": "none"}, "notes_on_the_results": {"notes": ["Relaxed Cs₂ZnGe₃S₈: space group P2_1/c, 56 atoms in the primitive cell, 27.76 Å³ per atom, 3.44 g/cm³", "Neighbours: Cs1 has 9 S at 3.49 to 3.91 Å [1 more S at 4.61 Å]. Cs2 has 9 S at 3.55 to 4.06 Å [2 more S at 4.42 to 4.47 Å]. Zn has 4 S (1 at 2.32, 2 at 2.33 and 1 at 2.34 Å) [ZnS₄ tetrahedron, angles 104 to 112°]. Ge1, Ge2 and Ge3 have 4 S at 2.16 to 2.29 Å [GeS₄ tetrahedron, angles 96 to 117°]. S1 and S5 have 1 Ge at 2.16 to 2.19 Å, 1 Zn at 2.33 Å (Ge–S–Zn 100 to 106°) and 2 Cs at 3.49 to 3.58 Å. S2 and S7 have 2 Ge at 2.24 to 2.29 Å (84 to 101° apart) and 3 Cs at 3.61 to 4.06 Å. S3 and S6 have 2 Ge at 2.23 to 2.28 Å (84 to 100° apart) and 2 Cs at 3.72 to 3.81 Å. S4 has 1 Ge at 2.17 Å, 1 Zn at 2.34 Å (Ge–S–Zn 100°) and 3 Cs (1 at 3.66, 1 at 3.68 and 1 at 3.69 Å). S8 has 1 Ge at 2.18 Å, 1 Zn at 2.32 Å (Ge–S–Zn 108°) and 1 Cs at 3.50 Å. The shortest Ge–Ge distance is 3.03 Å and Zn–Ge 3.43 Å.", "DFT ends in this structure both from the starting structure and from a learned potential's guess.", "Formation energy: −0.743 eV per atom, from bcc Cs (space group Im-3m), hcp Zn (space group P6_3/mmc), Ge (space group Fd-3m) and orthorhombic S₈ (space group Fddd).", "Magnetism: no moments survive from a start with parallel spins.", "Band gap (PBEsol): 2.05 eV, direct, at Γ."]}, "run_times": {"this_calculation": ["The learned potential PET-MAD, first guess at the structure, which DFT may not use (56 atoms): 15 s on 4 vCPUs (Intel Xeon).", "PBEsol single point, 3 runs (56 atoms): from 31 s (36 k-points) to 3.5 min (8 k-points, spin-polarised) on 16 vCPUs (Intel Xeon), summing to 4.7 min.", "PBEsol relaxation, 3 runs (56 atoms): from 13 s (6 k-points, 2 steps) to 58 s (4 k-points, 7 steps) on 16 vCPUs, summing to 1.8 min.", "PBEsol single point with band energies, 2 runs (56 atoms, 8 k-points): 32 s (bands at 5 k-points) and 39 s (bands at 33 k-points) on 16 vCPUs.", "Together these used 2.0 vCPU-hours."]}}